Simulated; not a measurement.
{"formula": "Sr2SbCl", "space_group": "I4_1/amd", "property": "effective masses", "method": {"name": "r²SCAN+rVV10 without spin–orbit coupling or phonons, as the bare bands' conductivity masses, averaged over each edge's carriers at 300 K", "program": "The DFT code and BoltzTraP2 26.3.1", "known_error": "In our tests against HSE06 with spin–orbit coupling, r²SCAN's mean masses were 8% off for the electrons of 12 semiconductors and 13% off for the holes of nine, which were mostly too light."}, "notes": ["A carrier's mass is the harmonic mean over directions.", "The distance to the next band is the least at one k-point, among the states within 0.1 eV of the edge.", "Spin–orbit coupling on its heavy atoms can change the masses markedly.", "Spin–orbit coupling splits a degenerate valence top, and can make the holes' density-of-states mass lighter.", "Coordinates of k are in the reciprocal axes of the conventional cell.", "The remaining notes are on the crystal's structure and ground state.", "Without spin–orbit coupling, a narrow gap in r²SCAN+rVV10 of a compound of Sb, Te, Hg or Tl can be too wide as well as too narrow."], "values": {"electron_mass_mₑ": 0.4, "electron_masses_by_direction_mₑ": {"in the ab plane": 0.42, "along c": 0.36}, "electron_density_of_states_mass_mₑ": 0.84, "effective_density_of_conduction_states_at_300_K_per_cm3": 1.9e+19, "conduction_bottom_at": "Γ", "distance_to_the_next_conduction_band_eV": 0.0, "hole_mass_mₑ": 0.41, "hole_masses_by_direction_mₑ": {"in the ab plane": 0.41, "along c": 0.42}, "hole_density_of_states_mass_mₑ": 0.63, "effective_density_of_valence_states_at_300_K_per_cm3": 1.3e+19, "valence_top_at": "zone-boundary point k = (0, 0, 1)", "distance_to_the_next_valence_band_eV": 0.0}, "structure": {"origin_choice": 2, "cell": {"a": 6.452, "c": 13.061}, "sites": [["Sr", "8e", 0, 0.25, 0.1216], ["Sb", "4a", 0, 0.75, 0.125], ["Cl", "4b", 0, 0.25, 0.375]], "relaxed_in": "r²SCAN+rVV10", "starting_structure": "a calculated one from the Alexandria database"}, "ground_state": {"method": "r²SCAN+rVV10", "program": "dft", "energy_above_hull_meV_per_atom": 71, "magnetic_order": "none"}, "notes_on_the_results": {"notes": ["The conduction band comes within 0.02 eV of its bottom at the zone-boundary point k = (0, 0, 1) too.", "Two bands meet at the valence top, to within 5 meV."]}, "run_times": {"this_property": ["r²SCAN+rVV10 single point with band energies (8 atoms, 32 k-points, bands at 27 k-points): 10 s on 4 vCPUs (Intel Xeon).", "r²SCAN+rVV10 single point with band energies, 5 runs (8 atoms, 32 k-points): from 6 s (bands at 156 k-points) to 11 s (bands at 86 k-points) on 16 vCPUs, summing to 38 s.", "BoltzTraP2, band interpolation and Boltzmann transport (8 atoms, 5 bands, 434 irreducible k-points): 10 s on 4 vCPUs (AMD EPYC).", "Together these used 11 vCPU-minutes."]}}